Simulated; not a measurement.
{"material": "amorphous SiO₂/largely crystalline HfO₂ with an oxide layer of 50% La and 50% Sm", "family": "dipole layers between amorphous silica and largely crystalline hafnia", "design": {"dopant": "La", "codopant": "Sm", "share": 50}, "added_cations_1e14_per_cm2": {"La": 3.63, "Sm": 3.63}, "method": "Learned potentials made this structure. NEP89 quenched the two films, and PET-MAD relaxed them, and then, with every mass set to 25 u, melted the middle of the stack at 5000 K, held it at 3200 K for 4.5 ps, cooled it to 1400 K in 9 ps and then to 100 K, and relaxed it. r²SCAN in our DFT code at 500 eV (PAW, Γ point, dipole correction) then relaxed it for up to 12 steps, towards 0.12 eV/Å. Atoms tagged 0 stayed where the potentials put them, and those tagged 2 moved as one body. The undoped stacks' and crystalline oxides' values were calculated beforehand in our DFT code, with the same PAW files. A threshold shift is the vacuum step of a blank, which is the same stack with a layer of HfO₂, less this stack's. The learned potential is poor for open 4f shells, so it melted Y in place of Sm, and only the DFT relaxation tells the two apart. There Sm is trivalent, with its 4f electrons held in the core, so their levels are left out of the gap.", "check_against_measurements": "This method missed its check: for six elements, differences between mean shifts were 0.32 V off, where 0.25 was allowed and predicting no change gives 0.44. That supports a large change's direction, and not its size. The other quantities are unchecked. No measured shift was compared for Sm.", "limits": "There is no silicon channel, gate metal or fixed charge, and the layer was put at the interface by hand. The potentials have no explicit long-range electrostatics. PET-MAD's energies favour large dipoles more than r²SCAN's do, so it probably exaggerates differences between layers. The slab's free faces can set its gap. The melt's height is fixed by an assumed volume for each oxide, which the added thickness mostly repeats.", "note": "This is one small glass. Its step scatters from glass to glass by 0.6 to 1.2 V, depending on the layer, so only the mean of many is a prediction. A state's shares are as our DFT code divides it among the atoms, and another division would give other shares.", "caution": "Some of these results are doubtful; see the notes after them.", "zero_of_the_shifts": "The blank only adds HfO₂ to HfO₂, which should shift nothing, yet its vacuum step lies 0.26 ± 0.05 V from that of the stack with no layer, for an unknown cause. So the zero of these shifts is unsure by about that much, and those from the blank were mostly more negative than the measured ones.", "threshold_shift_of_all_cells_V": {"mean": -0.546, "standard_error": 0.072, "cells": 128, "mean_from_the_stack_with_no_layer": -0.282}, "r2SCAN": {"vacuum_step_hafnia_less_silica_eV": -1.296, "slab_gap_eV": 3.611, "highest_filled_state_shares": {"Si": 0.01, "O": 0.95, "Hf": 0.03, "La": 0.01, "Sm": 0.01}, "lowest_empty_state_shares": {"Si": 0.0, "O": 0.41, "Hf": 0.57, "La": 0.0, "Sm": 0.02}, "threshold_shift_V": -0.232, "largest_force_left_eV_per_angstrom": 0.106, "dopants": {"La": {"effective_coordination_number": 5.65, "oxygen_bond_angstrom": 2.453, "share_of_its_oxygens_on_Si": 0.48, "share_of_its_oxygens_on_Hf": 0.62}, "Sm": {"effective_coordination_number": 5.19, "oxygen_bond_angstrom": 2.318, "share_of_its_oxygens_on_Si": 0.3, "share_of_its_oxygens_on_Hf": 0.75}}, "Si_O_Si_bridges": 41, "oxygens_on_one_Si": 14, "O_O_bonds": 0}, "structure_from_the_learned_potentials": {"cell_angstrom": [10.5, 10.5, 29.0], "elements": "Si O O O O O O O O O Si O Si O O Si Si Si O O O O Si O O O O O Si O O Si O O O Si Si O O O O O O O O Si O Si O O Si Si Si O Si Si Si Si O O Si O O Si O O O Si O O Si O O O Hf Hf Hf O O Hf Hf O O O O Hf O O O Hf O O Hf O O O Hf O O Hf Hf Hf O Hf O O O O Hf O Hf O O O Hf Hf O O O O Hf O Hf O Hf O O O O Hf O O O O O O O Hf O O O O Hf Hf La O O La O O O Sm O Sm O O O O La Sm Sm La O O", "tags": "10111111100010110000100100100100111111000100100010111111100011001100011121121111111122221112121212122121122122222111212221212212122211211121122211111111111111111111", "positions_angstrom": [[9.854, 4.374, 11.947], [1.604, 3.578, 8.522], [8.903, 1.497, 9.774], [10.421, 4.418, 10.416], [1.914, 2.864, 15.73], [8.061, 9.589, 9.576], [7.43, 2.191, 14.628], [5.349, 4.836, 10.615], [10.0, 0.757, 12.068], [5.848, 6.997, 8.885], [1.526, 3.075, 6.989], [8.261, 9.441, 5.258], [8.836, 1.629, 11.413], [1.726, 1.472, 6.924], [9.139, 8.419, 11.69], [9.078, 8.476, 10.085], [8.939, 3.014, 5.904], [4.393, 4.19, 6.931], [9.164, 0.213, 7.381], [5.529, 4.785, 5.873], [3.968, 1.252, 10.208], [5.599, 0.946, 6.087], [9.341, 0.075, 5.763], [0.053, 9.168, 9.856], [7.541, 5.536, 7.442], [2.897, 3.779, 6.326], [4.492, 5.563, 13.117], [0.413, 10.182, 5.502], [8.28, 0.438, 8.702], [2.06, 7.223, 12.258], [4.138, 5.215, 8.164], [7.196, 8.347, 5.89], [2.369, 4.995, 10.659], [7.392, 7.396, 13.197], [2.664, 9.555, 10.033], [3.09, 1.867, 11.449], [1.498, 8.801, 9.2], [5.432, 0.914, 13.533], [1.435, 9.415, 7.742], [3.192, 10.084, 5.853], [8.231, 4.339, 5.201], [1.702, 2.43, 10.801], [5.116, 2.912, 7.627], [6.744, 0.899, 8.416], [8.563, 7.037, 9.517], [7.1, 5.345, 5.883], [7.702, 2.66, 6.928], [7.386, 6.855, 8.386], [5.279, 9.528, 10.688], [7.171, 6.848, 5.202], [1.388, 3.838, 10.084], [4.802, 5.91, 9.504], [4.934, 4.329, 12.142], [0.416, 3.992, 13.059], [4.219, 10.206, 9.729], [0.943, 1.652, 16.153], [6.594, 2.006, 13.252], [1.708, 10.411, 6.485], [7.702, 8.119, 7.42], [9.097, 1.572, 5.112], [8.987, 7.33, 12.904], [10.019, 7.972, 13.992], [4.488, 10.1, 8.082], [6.295, 1.896, 7.225], [1.543, 7.218, 9.525], [2.718, 0.767, 12.573], [5.653, 8.899, 5.908], [4.717, 10.113, 6.473], [10.487, 3.394, 6.415], [3.83, 3.15, 12.086], [2.404, 6.607, 10.803], [3.911, 6.948, 10.352], [4.588, 5.823, 23.887], [2.08, 5.708, 15.134], [8.116, 1.988, 16.405], [6.027, 9.326, 22.361], [3.937, 8.175, 17.256], [5.047, 3.914, 18.721], [0.851, 9.395, 20.263], [1.917, 0.541, 19.478], [6.997, 9.406, 16.866], [4.155, 8.744, 13.534], [8.665, 0.025, 16.33], [5.959, 5.819, 20.281], [2.146, 5.825, 23.836], [0.776, 2.325, 22.355], [9.839, 9.325, 23.887], [4.912, 0.576, 22.069], [5.981, 7.797, 17.947], [7.499, 0.273, 19.853], [8.269, 9.118, 19.055], [10.161, 7.575, 22.073], [6.962, 7.573, 19.652], [4.913, 7.574, 22.074], [2.388, 3.892, 18.659], [10.162, 4.076, 22.071], [9.295, 6.188, 17.422], [2.146, 2.326, 23.829], [8.137, 5.988, 19.009], [8.693, 4.074, 23.464], [6.03, 2.325, 22.366], [0.472, 3.965, 19.355], [9.839, 5.824, 23.887], [1.562, 7.677, 19.443], [3.26, 6.694, 18.697], [4.912, 4.074, 22.073], [2.188, 0.573, 21.874], [7.406, 1.115, 12.096], [0.778, 5.826, 22.361], [2.146, 9.329, 23.834], [3.44, 4.073, 23.462], [7.397, 2.328, 23.843], [7.44, 4.07, 21.88], [7.228, 3.364, 17.559], [7.208, 4.051, 19.485], [5.152, 1.951, 18.229], [7.44, 0.58, 21.88], [8.325, 7.81, 16.586], [7.439, 7.575, 21.879], [4.587, 9.324, 23.885], [3.44, 0.573, 23.459], [0.291, 7.502, 17.911], [6.027, 5.824, 22.363], [6.441, 2.174, 20.146], [3.441, 7.573, 23.463], [7.397, 9.328, 23.834], [0.905, 2.163, 20.23], [2.19, 4.077, 21.875], [9.043, 3.365, 19.521], [8.692, 7.574, 23.463], [9.841, 2.324, 23.884], [10.161, 0.574, 22.069], [8.764, 5.454, 15.63], [0.12, 4.708, 17.515], [4.588, 2.322, 23.888], [3.728, 1.206, 19.314], [6.11, 9.443, 20.275], [3.321, 6.98, 14.115], [7.397, 5.826, 23.836], [4.876, 9.941, 16.955], [1.102, 0.977, 17.632], [2.19, 7.574, 21.879], [0.777, 9.325, 22.359], [8.693, 0.574, 23.464], [1.004, 9.747, 12.404], [2.647, 8.452, 15.703], [9.263, 5.837, 12.356], [3.458, 4.409, 16.615], [6.48, 8.953, 15.062], [1.122, 0.413, 15.092], [4.64, 6.613, 15.788], [3.653, 4.916, 20.023], [9.998, 2.433, 16.04], [6.029, 9.352, 12.686], [0.947, 5.78, 20.213], [4.518, 2.258, 16.417], [8.745, 3.192, 11.843], [2.62, 9.172, 18.501], [0.052, 9.036, 16.08], [6.852, 6.754, 15.177], [0.297, 4.451, 15.085], [3.723, 0.323, 14.964], [6.191, 3.519, 12.81], [6.92, 0.8, 17.956]]}, "structure_after_r2SCAN": {"cell_angstrom": [10.5, 10.5, 29.0], "elements": "Si O O O O O O O O O Si O Si O O Si Si Si O O O O Si O O O O O Si O O Si O O O Si Si O O O O O O O O Si O Si O O Si Si Si O Si Si Si Si O O Si O O Si O O O Si O O Si O O O Hf Hf Hf O O Hf Hf O O O O Hf O O O Hf O O Hf O O O Hf O O Hf Hf Hf O Hf O O O O Hf O Hf O O O Hf Hf O O O O Hf O Hf O Hf O O O O Hf O O O O O O O Hf O O O O Hf Hf La O O La O O O Sm O Sm O O O O La Sm Sm La O O", "tags": "10111111100010110000100100100100111111000100100010111111100011001100011121121111111122221112121212122121122122222111212221212212122211211121122211111111111111111111", "positions_angstrom": [[9.755, 4.252, 11.774], [1.604, 3.578, 8.522], [8.904, 1.496, 9.756], [10.284, 4.289, 10.24], [1.712, 2.458, 15.582], [8.066, 9.585, 9.58], [7.293, 1.942, 14.519], [5.32, 4.792, 10.605], [9.804, 0.746, 12.119], [5.848, 6.997, 8.885], [1.526, 3.075, 6.989], [8.261, 9.441, 5.258], [8.682, 1.601, 11.379], [1.726, 1.472, 6.924], [9.125, 8.351, 11.682], [9.072, 8.462, 10.078], [8.939, 3.014, 5.904], [4.393, 4.19, 6.931], [9.164, 0.213, 7.381], [5.529, 4.785, 5.873], [3.969, 1.197, 10.251], [5.599, 0.946, 6.087], [9.341, 0.075, 5.763], [0.048, 9.145, 9.872], [7.541, 5.536, 7.442], [2.897, 3.779, 6.326], [4.493, 5.499, 13.111], [0.413, 10.182, 5.502], [8.28, 0.438, 8.702], [1.899, 7.117, 12.19], [4.138, 5.215, 8.164], [7.196, 8.347, 5.89], [2.232, 4.94, 10.656], [7.322, 7.175, 12.998], [2.647, 9.525, 10.021], [2.999, 1.81, 11.421], [1.484, 8.788, 9.191], [5.262, 0.753, 13.443], [1.435, 9.415, 7.742], [3.192, 10.084, 5.853], [8.231, 4.339, 5.201], [1.632, 2.322, 10.703], [5.116, 2.912, 7.627], [6.744, 0.899, 8.416], [8.565, 7.022, 9.51], [7.1, 5.345, 5.883], [7.702, 2.66, 6.928], [7.386, 6.855, 8.386], [5.256, 9.396, 10.553], [7.171, 6.848, 5.202], [1.299, 3.761, 10.063], [4.797, 5.896, 9.501], [4.853, 4.261, 12.107], [0.374, 3.721, 12.756], [4.183, 10.171, 9.704], [0.706, 1.275, 15.996], [6.414, 1.848, 13.167], [1.708, 10.411, 6.485], [7.702, 8.119, 7.42], [9.097, 1.572, 5.112], [8.924, 7.188, 12.825], [9.887, 7.776, 13.985], [4.488, 10.1, 8.082], [6.295, 1.896, 7.225], [1.517, 7.189, 9.439], [2.583, 0.73, 12.546], [5.653, 8.899, 5.908], [4.717, 10.113, 6.473], [10.487, 3.394, 6.415], [3.696, 3.134, 12.041], [2.31, 6.545, 10.739], [3.847, 6.869, 10.359], [4.322, 5.381, 23.731], [1.878, 5.371, 14.953], [7.892, 1.603, 16.302], [5.76, 8.884, 22.204], [3.684, 7.821, 17.129], [4.785, 3.501, 18.586], [0.581, 8.967, 20.117], [1.653, 0.119, 19.325], [6.742, 8.985, 16.718], [3.92, 8.573, 13.458], [8.392, -0.364, 16.184], [5.72, 5.407, 20.135], [1.88, 5.383, 23.68], [0.51, 1.883, 22.199], [9.572, 8.883, 23.731], [4.646, 0.134, 21.913], [5.7, 7.429, 17.852], [7.244, -0.143, 19.703], [8.044, 8.705, 18.94], [9.894, 7.133, 21.916], [6.734, 7.155, 19.501], [4.647, 7.132, 21.917], [2.104, 3.45, 18.479], [9.896, 3.634, 21.915], [8.997, 5.765, 17.229], [1.88, 1.884, 23.672], [7.878, 5.548, 18.836], [8.426, 3.632, 23.308], [5.763, 1.883, 22.209], [0.19, 3.54, 19.169], [9.572, 5.382, 23.73], [1.273, 7.254, 19.274], [2.97, 6.319, 18.507], [4.646, 3.632, 21.916], [1.921, 0.131, 21.717], [7.22, 1.068, 11.948], [0.511, 5.384, 22.205], [1.88, 8.887, 23.677], [3.174, 3.631, 23.305], [7.131, 1.886, 23.687], [7.174, 3.628, 21.724], [6.952, 2.957, 17.43], [6.943, 3.636, 19.343], [4.905, 1.547, 18.082], [7.173, 0.138, 21.724], [8.043, 7.394, 16.456], [7.173, 7.133, 21.723], [4.321, 8.882, 23.728], [3.174, 0.131, 23.302], [0.009, 7.043, 17.769], [5.76, 5.382, 22.206], [6.156, 1.744, 20.008], [3.175, 7.131, 23.306], [7.13, 8.886, 23.677], [0.643, 1.736, 20.07], [1.924, 3.634, 21.718], [8.764, 2.881, 19.342], [8.425, 7.132, 23.307], [9.574, 1.882, 23.728], [9.894, 0.132, 21.913], [8.486, 5.036, 15.431], [-0.174, 4.293, 17.364], [4.321, 1.88, 23.731], [3.458, 0.774, 19.129], [5.859, 9.017, 20.126], [3.046, 6.802, 14.046], [7.131, 5.384, 23.679], [4.628, 9.581, 16.818], [0.826, 0.547, 17.454], [1.923, 7.132, 21.722], [0.511, 8.883, 22.203], [8.426, 0.132, 23.307], [0.826, 9.734, 12.462], [2.367, 8.122, 15.576], [9.313, 5.724, 12.288], [3.217, 4.078, 16.478], [6.23, 8.551, 14.928], [0.883, 0.06, 14.904], [4.339, 6.32, 15.714], [3.354, 4.537, 19.913], [9.767, 2.038, 15.9], [5.896, 9.131, 12.599], [0.69, 5.341, 20.055], [4.323, 1.933, 16.267], [8.544, 3.179, 11.756], [2.279, 8.782, 18.314], [-0.165, 8.718, 16.091], [6.554, 6.266, 14.874], [0.06, 4.082, 14.842], [3.525, 0.086, 14.861], [6.047, 3.403, 12.832], [6.668, 0.388, 17.822]]}, "notes_on_the_results": {"known_limit": "Where our DFT code holds a lanthanide's 4f shell in the core, it uses pslibrary's PAW files with an added f projector. That projector was set by agreement with VASP, so a repeat in VASP isn't wholly independent. "}, "run_times": ["melt and quench of 2 cells with the learned potential PET-MAD, 64 runs (164 atoms): 2,513 to 6,662 s each on 4 vCPUs (AMD EPYC, Intel Xeon).", "r²SCAN relaxation in our DFT code, 128 runs (164 atoms): 166 to 1,082 s each on 16 vCPUs (AMD EPYC, Intel Xeon).", "HSE06 single point in our DFT code, 4 runs (164 atoms): 564 to 1,004 s each on 16 vCPUs (AMD EPYC, Intel Xeon)."]}